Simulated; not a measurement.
{"formula": "RbCu2HfCl8", "space_group": "P-1", "property": "orbital make-up of the electronic states", "method": {"name": "r²SCAN+U+rVV10 (U = 3 eV on Cu), with Löwdin's projections of the states", "program": "our DFT code", "known_error": "In our tests on eleven compounds of Cr to Ni, VASP's U, which acts on other orbitals than our DFT code's, gave the d states 1 to 9 points more of the valence edge, in one made the lowest empty state another band's, and moved the d states' centre up by up to 0.4 eV and the anion's p down by up to 0.6 in the five where those were compared, while another choice of orbitals often changes a share by 10 to 60% of itself."}, "notes": ["Our DFT code projects the states on free atoms' orbitals, made orthogonal by Löwdin's method, and our own script averages over energy, so counts and shares are approximate.", "A shell's centre is the mean energy of the middle 80% of its filled states, over all its element's atoms, and its marks are the means around their 10% and 90% points. Its count includes its share of the bonds, so a formally empty shell has one too.", "Energies are from the valence-band top, and states are counted down to −12 eV, or −17 for Rb 4p, Hf 5d and Cl 3p. A shell may have gaps between its marks, so its centre is a mean and needn't be a level. Weight in a distant band can pull a mark far out, and the centre too.", "The U lowers the filled states of the shell that it acts on and raises the empty ones, so these figures depend on its size.", "The shares of the highest filled and the lowest empty state are means over any states that are degenerate with them. Those within 0.3 eV can differ, since a flatter band nearby can outweigh that state.", "The rest of the states lies in shells that aren't named, such as most elements' outer s, or in no orbital, as between the atoms. Most metals' empty p shells aren't projected on, so their neighbours' counts and shares take in part of that weight.", "These states are calculated without spin–orbit coupling, which would split Hf 5d and Rb 4p.", "The remaining notes are on the crystal's structure and ground state.", "In our tests on five chlorides and bromides, the gap in r²SCAN with a U was up to 1.5 eV too narrow.", "r²SCAN+U+rVV10 can choose the wrong magnetic order, or give one to a crystal that really has none."], "caution": "The crystal's structure or ground state is in some doubt; see the notes after the results.", "values": {"filled_shells": {"Rb 4p": {"electrons_per_atom": 6.0, "centre_eV": -9.62, "lower_mark_eV": -9.7, "upper_mark_eV": -9.6}, "Cu 3d": {"electrons_per_atom": 9.6, "centre_eV": -2.57, "lower_mark_eV": -4.3, "upper_mark_eV": -1.0}, "Hf 5d": {"electrons_per_atom": 2.4, "centre_eV": null, "lower_mark_eV": null, "upper_mark_eV": -2.1}, "Cl 3p": {"electrons_per_atom": 5.5, "centre_eV": -2.74, "lower_mark_eV": -4.5, "upper_mark_eV": -1.2}}, "shares_within_0.3_eV_of_the_valence_band_top_percent": {"Cu 3d": 61, "Cl 3p": 35, "Hf 5d": 1, "the rest": 3}, "shares_within_0.3_eV_of_the_conduction_band_bottom_percent": {"Cu 3d": 58, "Cl 3p": 38, "Hf 5d": 1, "the rest": 4}, "shares_of_the_highest_filled_state_percent": {"Cu 3d": 59, "Cl 3p": 37, "the rest": 3}, "shares_of_the_lowest_empty_state_percent": {"Cu 3d": 59, "Cl 3p": 35, "Hf 5d": 2, "the rest": 4}}, "structure": {"cell": {"a": 6.087, "b": 6.555, "c": 8.274, "alpha": 75.54, "beta": 80.07, "gamma": 85.3}, "sites": [["Rb", "1a", 0, 0, 0], ["Cu", "2i", 0.4866, 0.5202, 0.8167], ["Hf", "1g", 0, 0.5, 0.5], ["Cl", "2i", 0.0909, 0.5259, 0.7763], ["Cl", "2i", 0.1692, 0.8307, 0.3628], ["Cl", "2i", 0.3588, 0.3037, 0.4446], ["Cl", "2i", 0.4821, 0.2382, 0.0309]], "relaxed_in": "r²SCAN+U+rVV10 (U = 3 eV on Cu)", "starting_structure": "a calculated one from the Alexandria database"}, "ground_state": {"method": "r²SCAN+U+rVV10", "program": "our DFT code", "energy_above_hull_meV_per_atom": 45, "magnetic_order": "antiferromagnetic"}, "notes_on_the_results": {"notes": ["Part of Hf 5d lies far down, among the s bands, which pull its lower mark down to −14.8 eV, and can pull its centre too, which comes out at −4.71 eV, so neither is given as a value.", "The highest energy at which Rb 4p holds most of the states is −9.52 eV, and the next band begins 4.25 eV above that.", "The remaining notes are on the crystal's structure and ground state.", "The electrons with a U may settle in several states, and this is the lowest that a search found in this cell."]}, "run_times": {"this_property": ["Our DFT code, r²SCAN+U+rVV10 single point with density of states (24 atoms, 4×4×4 k-mesh, 7×7×7 k-mesh for the density of states, spin-polarised): 4.3 min on 16 vCPUs (Intel Xeon)."]}}